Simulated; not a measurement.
{"formula": "Ca3Co2Ge4", "space_group": "C2/m", "property": "relaxed structure and formation energy", "method": {"name": "r²SCAN", "program": "dft", "known_error": "On magnetic metals in our tests, it missed measured formation enthalpies by 0.08 eV per atom and volumes by 2% on average. Its competing phases and elements may have used any of our builds. Put on one zero, their energies agreed within 0.13 meV per atom in nine of ten, but about one magnetic run in fifty ended in another state."}, "notes": ["A learned potential took the relaxation's first steps, and DFT finished it. No distortion of lower symmetry was looked for, except any that an order of spins or orbitals brings, so the crystal may be unstable against one.", "The hull is built from a list of measured and predicted phases of these elements, in the same method. Most of those were relaxed by a learned potential and then loosely by DFT, which in a few left the potential's cell as it was.", "In our tests the cohesive energies of 22 transition metals missed by 0.4 eV per atom on average, and a compound carries its elements' errors in proportion.", "The states at the Fermi level are averaged over about 0.1 eV.", "A label such as Ca1 counts that element's sites, in the structure's order.", "The formation energy is relative to fcc Ca, ferromagnetic fcc Co (lower in r²SCAN than its usual form) and diamond Ge.", "Our list of phases has no other structure of this formula, so none was compared.", "r²SCAN puts the magnetic metals Cr, Fe and Co too low in energy beside many of their compounds, so one that has been made can seem unstable, most of all where that element is among its competing phases. In our tests, the formation energies of CoSb, Co₂P, Zr₂Co, HfCo₂, FeGe, FeSi and Cr₃Si lay about 0.1 to 0.2 eV per atom above measured ones, but those of Pt's alloys with Cr or Fe (CrPt₃, FePt, FePt₃ and Fe₃Pt) lay about as far below.", "A non-collinear magnetic order, of which none was calculated, may be lower.", "r²SCAN can give a metal moments that are too large, or that the real one lacks, and can choose the wrong order."], "caution": "Some of these results are doubtful; see the notes after them.", "structure": {"cell": {"a": 10.945, "b": 4.179, "c": 8.083, "beta": 106.33}, "sites": [["Ca", "2a", 0, 0, 0], ["Ca", "4i", 0.3866, 0, 0.3093], ["Co", "4i", 0.3076, 0, 0.6377], ["Ge", "4i", 0.1134, 0, 0.4059], ["Ge", "4i", 0.2811, 0, 0.9175]], "relaxed_in": "r²SCAN", "before_relaxation": {"source": "a calculated one from the Alexandria database", "space_group": "C2/m", "cell": {"a": 10.936, "b": 4.206, "c": 8.061, "beta": 105.58}, "sites": [["Ca", "2a", 0, 0, 0], ["Ca", "4i", 0.3894, 0, 0.3079], ["Co", "4i", 0.3037, 0, 0.6297], ["Ge", "4i", 0.1134, 0, 0.4035], ["Ge", "4i", 0.2808, 0, 0.9136]]}}, "values": {"formation_energy_eV_per_atom": -0.496, "energy_above_hull_meV_per_atom": 61, "cohesive_energy_eV_per_atom": 3.97, "band_gap_eV": 0.0, "states_at_fermi_level_per_eV_per_atom": 0.46, "unenhanced_sommerfeld_coefficient_mJ_per_K2_per_mol_of_atoms": 1.09, "density_g_per_cm3": 4.95, "volume_Å3_per_atom": 19.71, "magnetic_order": "antiferromagnetic", "kind_of_order_is_decided_in_this_method": true, "net_moment_μB_per_formula_unit": 0.0, "dimensions_of_bonding": 3, "is_polar": false, "nearest_neighbours_Å": {"Co–Ge": 2.33, "Ca–Co": 3.01, "Ca–Ge": 3.03}, "neighbours": {"Ca1": "8 Ge (4 at 3.11, 2 at 3.16 and 2 at 3.33 Å), 4 Ca at 3.73 Å and 4 Co at 3.73 Å", "Ca2": "4 Co (1 at 3.01, 2 at 3.09 and 1 at 3.25 Å), 8 Ge at 3.03 to 3.29 Å and 3 Ca (1 at 3.37 and 2 at 3.73 Å)", "Co": "4 Ge (2 at 2.33, 1 at 2.36 and 1 at 2.41 Å), 4 Ca (1 at 3.01, 2 at 3.09 and 1 at 3.25 Å) and 2 Co at 3.06 Å", "Ge1": "3 Co (2 at 2.33 and 1 at 2.41 Å), 6 Ca at 3.11 to 3.29 Å and 1 Ge at 3.26 Å", "Ge2": "1 Co at 2.36 Å, 2 Ge at 2.67 Å and 6 Ca at 3.03 to 3.33 Å"}, "lowest_mixture_of_other_formulas": [{"formula": "CaCo2Ge2", "space_group": "I4/mmm", "share_of_atoms": 0.556, "formation_energy_eV_per_atom": -0.398, "structure_is_from": "the Materials Project"}, {"formula": "CaGe", "space_group": "Cmcm", "share_of_atoms": 0.444, "formation_energy_eV_per_atom": -0.757, "structure_is_from": "the Materials Project"}], "energy_above_that_mixture_meV_per_atom": 61}, "notes_on_the_results": {"notes": ["In its magnetic order, a distortion strains the crystal by up to 0.2% and shifts atoms by up to 0.02 Å, which is averaged out in the structure that is given."]}, "run_times": {"relaxation_and_ground_state": ["The learned potential PET-OMat, first guess at the structure, which DFT may not use (9 atoms): 11 s on 4 vCPUs (AMD EPYC).", "r²SCAN single point, 2 runs (9 atoms): 13 s (200 k-points, light settings) and 14 s (60 k-points, spin-polarised) on 4 vCPUs (AMD EPYC).", "r²SCAN single point, 18 runs (spin-polarised): from 8 s (9 atoms, 200 k-points, light settings) to 47 s (18 atoms, 270 k-points) on 16 vCPUs (AMD EPYC), summing to 5.3 min.", "r²SCAN relaxation, 3 runs (spin-polarised): from 29 s (9 atoms, 240 k-points, 6 steps) to 69 s (18 atoms, 140 k-points, 6 steps) on 16 vCPUs (AMD EPYC), summing to 2.1 min.", "r²SCAN single point with band energies (18 atoms, 270 k-points, bands at 357 k-points, spin-polarised): 2.0 min on 16 vCPUs (AMD EPYC).", "Together these used 2.6 vCPU-hours."]}}